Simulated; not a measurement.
{"step": "CHCHCHCCCHO* → CHCCCHO* + C2H2*", "face": "Mo(110)", "about": "Part of a network of reactions for the thermal atomic layer deposition of Mo on itself. The slab was cut from the crystal at rev-vdW-DF2's lattice (a = 3.149 Å), and is 6.7 Å thick, with its lowest 50% of atoms held. In rev-vdW-DF2's tests of this slab with Cl, CO and an adatom, a finer k-mesh than the energies' moved an energy of adsorption by up to 0.03 eV (1.5%), a wider cell (where the site was the same) by 0.02 eV (0.8%), and more held layers by 0.02 eV (0.9%), where the percentages are of those energies' mean size. ", "method": "Plane-wave PAW DFT in our DFT code. rev-vdW-DF2 made the structures and vibrations, from starts that learned potentials proposed, and r²SCAN+rVV10, optB88-vdW and RPBE are single points on those structures. optB88-vdW is close kin to rev-vdW-DF2, so their agreement shows little, and RPBE has no dispersion, so it binds large fragments too weakly. A star marks what is adsorbed. Each fragment is alone in its cell on a clean face, where a film that grows is crowded and rough. Energies are electronic, with no zero-point energy unless they say so. The slab is Mo64, with its lowest 32 atoms held, in a cell of 1.12 nm² by 22.5 Å, with a dipole correction. Its k-mesh is 2×2 shifted for structures and 3×3 for energies, which are extrapolated from a Gaussian smearing of 0.2 eV. Each energy had a search for lower electronic states. rev-vdW-DF2's also tested for a magnet, and the other methods have spin only where it found one. Wavenumbers are with the slab held still, so by the reduced mass the stretch of a bond to one of its atoms is too low, by up to about half where that atom is much the lighter. Reactants and products are each at their lowest found, and apart, from runs that aren't among those timed here. Atoms count as bonded within 1.22 times the sum of their covalent radii plus 0.1 Å, and hollows of different stacking aren't told apart.", "search": "The learned potential PET-MAD began 18 scans and 40 guesses with the bonds half made, and refined the lowest, which it also tried at 24 other places. Another learned potential climbed from 32 copies of the lowest tops. DFT tried 2 of the lowest paths, and a lower one may exist. Moves between sites and conformers are taken to be faster than the step. One calculator jumped between all these structures, which is the likely cause of any warning on its trajectory's energy.", "known_errors": ["Against 15 barriers of small molecules on Ru, Rh, Ir and NiAl, derived from measurements (three are those of functionals that match molecular beams, one of them RPBE), the mean absolute error was 0.41 eV (46% of the mean size) in rev-vdW-DF2, 0.50 (55%) in r²SCAN+rVV10, 0.35 (39%) in optB88-vdW and 0.16 (18%) in RPBE. On average rev-vdW-DF2 put the 7 from the gas 0.56 eV (77%) too low, the 5 splittings on the surface 0.29 eV (31%) too low and the 3 recombinations 0.28 eV (22%) too high. In rev-vdW-DF2, 29 differences between them of over 0.2 eV (0.87 on average) were 58% off, and 86% had the right sign. So rev-vdW-DF2 missed our pass mark (0.2 eV and 25%, with differences under 50% off and 85% right in sign). RPBE met it. Trends between faces are barely tested. No measured case had a halogen, a precursor or a large ligand, or was on Mo or a silicide.", "A random 162 steps were searched again on PET-MAD alone, about three times as hard and from another seed. In rev-vdW-DF2 its top was over 0.1 eV lower (about 14% of a typical barrier) in 24, and that much higher in 11. Only 10 of the lower ones were converged saddles that lead to the products, and those were at most 0.5 eV lower.", "As a test of the program alone, VASP made r²SCAN+rVV10 single points on the same structures for 1099 steps of smaller fragments without spin. Its barriers differed from our DFT code's by a mean 0.004 eV (0.6% of their mean size), and by at most 0.03."], "outcome": "The top is a saddle that was converged on DFT's forces, with a negative curvature along its mode. DFT relaxations from its two sides gave the structures before and after it. Those could stop at 0.05 eV/Å, so either may be a shelf and no true minimum.", "top_above_the_reactants_eV": {"rev-vdW-DF2": 0.42, "r²SCAN+rVV10": 0.38, "optB88-vdW": 0.55, "RPBE": 0.51, "range": "0.17 eV, 37% of their mean size (0.17 eV without RPBE)"}, "reaction_energy_eV": {"rev-vdW-DF2": -0.95, "r²SCAN+rVV10": -1.11, "optB88-vdW": -0.84, "RPBE": -0.95, "range": "0.27 eV, 28% of their mean size (0.27 eV without RPBE)", "signs": "agree"}, "rates": {"about": "By transition-state theory, at kT/h over the highest in free energy of the top and the two sides, with no tunnelling, diffusion or count of equivalent paths. Where two fragments meet, a constant is per site, and is to be multiplied by both coverages. The adsorbate's atoms vibrate harmonically on a rigid slab, with imaginary modes and those under 50 cm⁻¹ raised to that, which understates the entropy of what is loosely bound.", "°C": [200, 300, 400], "forward": {"rev-vdW-DF2_zero_point_change_to_the_top_eV": -0.09, "rev-vdW-DF2_prefactor_over_the_top_at_300_°C_per_s": "8.6e+12", "log10_rate_constant_per_s": {"rev-vdW-DF2": [9.4, 10.0, 10.5], "r²SCAN+rVV10": [9.8, 10.4, 10.8], "optB88-vdW": [8.0, 8.9, 9.6], "RPBE": [8.4, 9.2, 9.8], "range": [1.8, 1.5, 1.2], "range_without_RPBE": [1.8, 1.5, 1.2]}}, "backward": {"rev-vdW-DF2_zero_point_change_to_the_top_eV": 0.0, "rev-vdW-DF2_prefactor_over_the_top_at_300_°C_per_s": "7.1e+12", "log10_rate_constant_per_s": {"rev-vdW-DF2": [-1.7, 0.8, 2.6], "r²SCAN+rVV10": [-3.0, -0.2, 1.7], "optB88-vdW": [-2.0, 0.6, 2.5], "RPBE": [-2.7, 0.0, 2.0], "range": [1.3, 1.0, 0.9], "range_without_RPBE": [1.3, 1.0, 0.9]}}}, "in_rev-vdW-DF2": {"apart": {"CHCHCHCCCHO*": "C to 3 Mo (×2); H to 1 Mo; C to 1 Mo (×3); C to 2 Mo; O to 3 Mo", "C2H2*": "C to 3 Mo (×2)", "CHCCCHO*": "C to 3 Mo (×2); C to 2 Mo (×2); O to 2 Mo"}, "along_the_path": {"before": {"eV_against_the_top_on_the_structures_mesh": -0.15, "parting_C3–C5_Å": 1.56, "bonded": "C to 3 Mo (×4); C to 2 Mo (×2); O to 2 Mo"}, "top": {"eV_against_the_top_on_the_structures_mesh": 0.0, "parting_C3–C5_Å": 1.92, "bonded": "C to 3 Mo (×5); C to 2 Mo; O to 2 Mo"}, "after": {"eV_against_the_top_on_the_structures_mesh": -0.23, "parting_C3–C5_Å": 2.53, "bonded": "C to 3 Mo (×4); C to 2 Mo (×2); O to 2 Mo"}}, "at_the_top": {"bonds_to_the_slab_Å": {"C1–Mo(s)": [2.18, 2.23, 2.29], "C3–Mo(s)": [2.29, 2.3, 2.33], "C5–Mo(s)": [2.2, 2.31, 2.65], "C7–Mo(s)": [2.22, 2.23, 2.33], "C8–Mo(s)": [2.23, 2.23, 2.62], "C9–Mo(s)": [2.47, 2.64], "O11–Mo(s)": [2.11, 2.24]}, "own_bonds_Å": {"C1–C3": 1.46, "C3–C5": 1.92, "C5–C7": 1.45, "C7–C8": 1.43, "C8–C9": 1.4, "C9–O11": 1.38}, "bader_charge_e": -2.95, "bader_charges_e": {"C1": -0.65, "C3": -0.48, "C5": -0.38, "C7": -0.52, "C8": -0.47, "C9": 0.38, "O11": -1.1}, "work_function_eV": {"clean": 4.84, "with_it": 4.29}, "d_band_centre_of_the_bonded_atoms_when_clean_eV": -0.21, "largest_move_of_a_slab_atom_Å": 0.15, "wavenumbers_cm-1": "226i 192 215 233 286 307 325 355 386 437 446 453 484 496 552 597 735 750 793 833 918 982 1045 1061 1081 1136 1165 1268 1419 2926 2967 2994 3037", "structure_Å": "C1 0.00 0.00 1.55; H2 0.49 -0.31 2.49; C3 -1.22 0.78 1.68; H4 -1.43 1.20 2.68; C5 -2.85 -0.23 1.75; H6 -2.80 -0.73 2.72; C7 -3.95 0.69 1.53; C8 -5.30 0.27 1.68; C9 -6.42 1.02 2.06; H10 -6.43 1.77 2.85; O11 -7.65 0.48 1.73; Mo(s) -1.54 -0.93 0.13; Mo(s) 0.18 1.67 0.08; Mo(s) 1.19 -0.94 -0.01; Mo(s) -2.50 1.81 0.08; Mo(s) -4.31 -0.97 0.11; Mo(s) -5.20 1.78 0.05; Mo(s) -7.02 -0.91 0.09; Mo(s) -8.02 1.74 0.08"}}, "run_times": ["a search for a fragment's poses with the learned potential PET-MAD (75 atoms): 393 s on 16 vCPUs (AMD EPYC).", "a search for a step's saddles with the learned potential PET-MAD (75 atoms): 271 s on 16 vCPUs (AMD EPYC).", "rev-vdW-DF2 search for a saddle and its ends in our DFT code, with the learned potential PET-MAD choosing the steps (75 atoms): 550 s on 16 vCPUs (AMD EPYC).", "rev-vdW-DF2 relaxation of a slab in our DFT code (64 atoms): 29 s on 16 vCPUs (AMD EPYC).", "rev-vdW-DF2 single point on a slab in our DFT code, with a search for lower electronic states, 3 runs (64 to 75 atoms): 19 to 350 s each on 16 vCPUs (AMD EPYC).", "r²SCAN+rVV10 single point on a slab in our DFT code, with a search for lower electronic states, 2 runs (64 to 75 atoms): 123 to 168 s each on 16 vCPUs (AMD EPYC).", "optB88-vdW single point on a slab in our DFT code, with a search for lower electronic states, 2 runs (64 to 75 atoms): 37 to 64 s each on 16 vCPUs (AMD EPYC).", "RPBE single point on a slab in our DFT code, with a search for lower electronic states, 2 runs (64 to 75 atoms): 32 to 61 s each on 16 vCPUs (AMD EPYC).", "searches for saddles and their ends with a learned potential, and not DFT (75 atoms): 21 s on one shared H100.", "rev-vdW-DF2 force constants of an adsorbate by finite differences in our DFT code, 2 runs (75 atoms): 579 to 812 s each on 16 vCPUs (AMD EPYC, Intel Xeon)."]}